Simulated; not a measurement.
{"formula": "HfTiMoRh", "space_group": "P4mm", "property": "plasma frequency and Fermi velocity", "method": {"name": "r²SCAN", "program": "The DFT code and BoltzTraP2 26.3.1", "known_error": "In our tests on 28 metals, its plasma frequencies missed the measured ones by 13% in the median and were mostly too high, most of all in the magnets Fe and FeSn, at 1.7 and 2.6 times the measured."}, "notes": ["BoltzTraP2 interpolated the bands from 671 irreducible k-points. The sums over the Fermi surface are at 300 K, without spin–orbit coupling. The plasma frequency is Drude's, unscreened. All electrons are taken to have one mean free path λ, which isn't calculated. Correlations that make electrons heavier are left out."], "structure": {"cell": {"a": 3.195, "c": 6.432}, "sites": [["Hf", "1a", 0, 0, 0], ["Ti", "1a", 0, 0, 0.4962], ["Mo", "1b", 0.5, 0.5, 0.2651], ["Rh", "1b", 0.5, 0.5, 0.7446]], "relaxed_in": "r²SCAN", "starting_structure": "a calculated one from the Alexandria database"}, "values": {"plasma_frequency_eV": 4.45, "rms_fermi_velocity_1e5_m_per_s": 3.99, "resistivity_times_mean_free_path_1e-16_ohm_m2": 11.1, "lowest_plasma_frequency_eV": 4.07, "highest_plasma_frequency_eV": 4.63, "resistivity_times_mean_free_path_along_best_axis_1e-16_ohm_m2": 10.1, "resistivity_times_mean_free_path_along_worst_axis_1e-16_ohm_m2": 14.1}, "ground_state": {"method": "r²SCAN", "program": "dft", "energy_above_hull_meV_per_atom": 46, "magnetic_order": "none"}, "notes_on_the_results": {"notes": ["The plasma frequency is 4.63 eV in the ab plane and 4.07 along c, with a root mean square of 4.45. On their own k-mesh, these sums have 0.78 states per eV and atom at the Fermi level.", "The resistivity times λ is 10.1 × 10⁻¹⁶ Ω m² in the ab plane and 14.1 along c, with a harmonic mean of 11.1."]}, "run_times": {"this_property": ["r²SCAN single point with band energies, 5 runs (4 atoms, 648 k-points): from 11 s (bands at 108 k-points) to 30 s (bands at 671 k-points) on 4 vCPUs (AMD EPYC), summing to 1.8 min.", "BoltzTraP2, band interpolation and Boltzmann transport, 3 runs (4 atoms, 5 bands): from 7 s (108 irreducible k-points) to 9 s (671 irreducible k-points) on 4 vCPUs (AMD EPYC), summing to 23 s.", "Together these used 8.6 vCPU-minutes."]}}